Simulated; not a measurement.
{"formula": "Zn2Ge3O8", "space_group": "P4_332", "property": "core-level shift in X-ray photoemission", "of": {"line": "Ge 3d", "reference": "germanium, in space group 227"}, "method": {"name": "r²SCAN without spin–orbit coupling, with a core electron taken out of one atom in a supercell of 104 atoms, and the valence electrons relaxed (ΔSCF). Our own script subtracts the reference crystal's result", "program": "VASP 6.6.1, with our DFT code and pydefect 0.10.1 for a charged supercell's images", "known_error": "In our tests on 16 lines of oxides with a gap, 11 shifts were 0.4 to 1.5 eV above the measured ones, by 1.1 on average, and the others, which were Ti's and those of the narrow-gap Bi₂O₂Se, were up to 0.8 below them."}, "notes": ["The hole leaves the supercell charged. The screening part includes a correction of +0.54 eV for its periodic images, with the electrons' permittivity of 3.7 that our DFT code gives in r²SCAN.", "Where Ge is bonded to oxygen or fluorine, as here, its line is less sure than usual. In our tests on oxides, a second code's shifts differed from VASP's by 0.3 to 0.5 eV.", "Counted from the valence band's top, as the known error's measurements of such crystals are too, a shift tells as much of that top as of the atom's charge. Counted from the Fermi level, as most spectra are, the line would lie higher by up to that top's real distance from the conduction band. The top is r²SCAN's, whose error differs between kinds of state, so a small shift between two crystals with unlike tops may be the functional's.", "The reference is counted from its valence band's top, so the shift is higher than it would be from its Fermi level, by up to its gap. The reference's hole is corrected for its periodic images, and that is subtracted with it.", "A positive shift is a higher binding energy than the reference's. The initial-state part is from the level's depth in the ground state, and the screening part is positive where the hole is screened less well than in the reference. Satellites, vibrations and surfaces are left out.", "The level's depth is from the crystal's own cell, and the screening part from two runs of the supercell with the same settings, with the hole and without. There the hole's atom is a species of its own, and the others may have softer PAW files.", "The reference was calculated at its measured structure.", "The remaining notes are on the crystal's structure and ground state.", "The gap in r²SCAN is typically 20 to 30% too narrow, by our tests."], "values": {"binding_energy_from_the_valence_band_top_eV": 28.7, "binding_energy_shift_eV": -0.66, "initial_state_part_eV": -1.65, "screening_part_eV": 0.99, "counted_from": "the valence band's top", "reference_counted_from": "the valence band's top"}, "structure": {"cell": {"a": 8.217}, "sites": [["Zn", "8c", 0.0027, 0.0027, 0.0027], ["Ge", "12d", 0.125, 0.3714, 0.8786], ["O", "8c", 0.3877, 0.3877, 0.3877], ["O", "24e", 0.0986, 0.1394, 0.3959]], "relaxed_in": "r²SCAN", "starting_structure": "a calculated one from the Materials Project"}, "ground_state": {"method": "r²SCAN", "program": "our DFT code", "energy_above_hull_meV_per_atom": 5, "magnetic_order": "none"}, "run_times": {"this_property": ["Our DFT code, r²SCAN DFPT permittivity and Born charges with their ground state (52 atoms, 3×3×3 k-mesh, 4×4×4 k-mesh for the field's response in a reduced basis): 2.5 min on 16 vCPUs (AMD EPYC).", "Our DFT code, r²SCAN DFPT permittivity and Born charges with their ground state (2 atoms, 9×9×9 k-mesh, 12×12×12 non-uniform k-mesh for the field's response in a reduced basis): 34 s on 4 vCPUs (Intel Xeon).", "pydefect, image-charge correction, 2 runs: 2 s each on 4 vCPUs (AMD EPYC).", "Its runs, timed or not, include those on its reference."]}}